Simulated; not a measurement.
{"formula": "PtRu2O6", "space_group": "P-3m1", "property": "relaxed structure and formation energy", "method": {"name": "r²SCAN", "program": "dft", "known_error": "On oxides and halides in our tests, it missed measured formation enthalpies by 0.07 eV per atom and volumes by 1% on average. Its competing phases and elements may have used any of our builds. Put on one zero, their energies agreed within 0.13 meV per atom in nine of ten, but about one magnetic run in fifty ended in another state."}, "notes": ["A learned potential took the relaxation's first steps, and DFT finished it. No distortion of lower symmetry was looked for, except any that an order of spins or orbitals brings, so the crystal may be unstable against one.", "The values with spin–orbit coupling rest on a further run, with no atom moved and the spins started along c. All the others leave it out.", "The hull is built from a list of measured and predicted phases of these elements, in the same method. Most of those were relaxed by a learned potential and then loosely by DFT, which in a few left the potential's cell as it was.", "In our tests the cohesive energies of 22 transition metals missed by 0.4 eV per atom on average, and a compound carries its elements' errors in proportion.", "A label such as Pt1 counts that element's sites, in the structure's order.", "The formation energy is relative to fcc Pt, hcp Ru and O₂ molecules.", "Our list of phases has no other structure of this formula, so none was compared.", "Its gap is called direct or indirect in the zone of the magnetic cell, which is twice as large as the crystal's primitive cell and folds its bands.", "The magnetic orders were compared without spin–orbit coupling, which is strong on Ru, and can change which is lowest.", "r²SCAN can choose the wrong magnetic order, or give one to a crystal that really has none."], "caution": "Some of these results are doubtful; see the notes after them.", "values": {"formation_energy_eV_per_atom": -0.923, "energy_above_hull_meV_per_atom": 95, "cohesive_energy_eV_per_atom": 4.85, "band_gap_eV": 0.16, "gap_is_direct": true, "least_direct_gap_eV": 0.16, "density_g_per_cm3": 8.25, "volume_Å3_per_atom": 11.03, "magnetic_order": "antiferromagnetic", "kind_of_order_is_decided_in_this_method": true, "net_moment_μB_per_formula_unit": 0.0, "formation_energy_with_spin_orbit_eV_per_atom": -0.933, "band_gap_with_spin_orbit_eV": 0.17, "dimensions_of_bonding": 3, "is_polar": false, "nearest_neighbours_Å": {"Ru–O": 1.95, "Pt–O": 2.0}, "neighbours": {"Pt1": "6 O at 2.01 Å [PtO₆ octahedron, angles 80 to 100°]", "Pt2": "6 O (3 at 2.00 and 3 at 2.03 Å) [PtO₆ octahedron]", "Ru": "6 O (2 at 1.95, 2 at 2.00 and 2 at 2.02 Å) and 1 Ru at 2.49 Å [RuO₆ octahedron, angles 79 to 100°]", "O1": "1 Pt at 2.01 Å and 2 Ru at 2.02 Å", "O2": "2 Ru at 2.00 Å and 1 Pt at 2.00 Å", "O3": "2 Ru at 1.95 Å and 1 Pt at 2.03 Å"}, "shortest_distances_of_other_pairs_Å": {"Pt–Ru": 3.09}, "lowest_mixture_of_other_formulas": [{"formula": "PtRuO4", "space_group": "I4_1md", "share_of_atoms": 0.667, "formation_energy_eV_per_atom": -0.93, "structure_is_from": "Alexandria"}, {"formula": "RuO2", "space_group": "P4_2/mnm", "share_of_atoms": 0.333, "formation_energy_eV_per_atom": -1.193, "structure_is_from": "the Materials Project"}], "energy_above_that_mixture_meV_per_atom": 95}, "structure": {"cell": {"a": 8.672, "c": 4.571}, "sites": [["Pt", "1a", 0, 0, 0], ["Pt", "2d", "1/3", "2/3", 0.4764], ["Ru", "6g", 0.3562, 0, 0], ["O", "6i", 0.1187, 0.8813, 0.7949], ["O", "6i", 0.2228, 0.7772, 0.234], ["O", "6i", 0.445, 0.555, 0.727]], "relaxed_in": "r²SCAN", "before_relaxation": {"source": "a calculated one from the Alexandria database", "space_group": "P-3m1", "cell": {"a": 8.791, "c": 4.651}, "sites": [["Pt", "1a", 0, 0, 0], ["Pt", "2d", "1/3", "2/3", 0.4791], ["Ru", "6g", 0.3574, 0, 0], ["O", "6i", 0.1191, 0.8809, 0.7994], ["O", "6i", 0.2226, 0.7774, 0.2293], ["O", "6i", 0.4468, 0.5532, 0.7247]]}}, "notes_on_the_results": {"notes": ["Through its 6 O, Pt1 shares edges with 6 Ru. Through its 6 O, Pt2 shares corners with 12 Ru. Through its 6 O, Ru shares edges with 1 Pt and 3 Ru, and corners with 4 Pt.", "Spin–orbit coupling changes the gap by at most a third, and on average narrows the direct gaps by under a third of the least one, so the bands are taken not to be inverted by it. Its band edges weren't searched for again with spin–orbit coupling, so its gap with that may be too wide.", "Without a U, the gap in r²SCAN of a compound with moments on an open d shell can be several times too narrow."]}, "run_times": {"relaxation_and_ground_state": ["The learned potential PET-MAD, first guess at the structure, which DFT may not use (27 atoms): 13 s on 4 vCPUs (AMD EPYC).", "r²SCAN single point, 2 runs (27 atoms): 14 s (112 k-points, light settings) and 22 s (36 k-points, spin-polarised) on 4 vCPUs (AMD EPYC).", "r²SCAN single point, 17 runs (spin-polarised): from 10 s (27 atoms, 112 k-points, light settings) to 85 s (27 atoms, 360 k-points) on 16 vCPUs (AMD EPYC), summing to 6.6 min.", "r²SCAN relaxation, 4 runs: from 20 s (27 atoms, 180 k-points, 7 steps) to 1.9 min (27 atoms, 180 k-points, spin-polarised, 7 steps) on 16 vCPUs (AMD EPYC), summing to 4.1 min.", "r²SCAN single point with band energies, 3 runs (54 atoms, spin-polarised): from 31 s (3×3×3 k-mesh, bands at 9 k-points) to 1.8 min (180 k-points, bands at 40 k-points) on 16 vCPUs (AMD EPYC), summing to 3.4 min.", "r²SCAN+SOC single point with band energies (54 atoms, 3×3×3 k-mesh, bands at 9 k-points): 81 s on 16 vCPUs (AMD EPYC).", "Together these used 4.2 vCPU-hours."]}}